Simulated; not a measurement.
{"formula": "Sc4In2O", "space_group": "I4/mmm", "property": "surface energy and work function", "of": {"face": "(1 0 1)", "termination": "half a plane of ScO, with Sc at 0.67 Å beneath it as cut"}, "method": {"name": "r²SCAN on a slab", "program": "dft", "known_error": "In our r²SCAN tests, work functions were 0.2 eV too low on average and up to 0.7 (37 faces of 16 crystals), and five elements' mean surface energies within 21% of measurement; compounds' are untested."}, "notes": ["The surface stress is rough: in our test on one face of a metal, it went from 0.8 to 1.9 N/m with the mesh and the thickness.", "The cut leaves half of one plane on each side, and a face that ends in a whole plane can have very different values.", "The slab is bare and stoichiometric. A learned potential (PET-OMat) chose its cut and starting positions, from which r²SCAN relaxed it. A reconstruction may have been missed, and no other thickness was tried."], "caution": "Some of these results are doubtful; see the notes after them.", "structure": {"cell": {"a": 4.329, "c": 15.281}, "sites": [["Sc", "4c", 0, 0.5, 0], ["Sc", "4e", 0, 0, 0.1609], ["In", "4e", 0, 0, 0.3588], ["O", "2a", 0, 0, 0]], "relaxed_in": "r²SCAN", "starting_structure": "a calculated one from the Alexandria database", "slab": {"atoms": 56, "thickness_A": 16.7, "surface_cell": {"a": 4.33, "b": 15.88, "gamma": 90.0}}}, "values": {"surface_energy_J_per_m2": 1.37, "work_function_eV": 3.02, "tensile_surface_stress_averaged_over_directions_N_per_m": -0.6, "outer_atoms_move_out_from_slab_middle_A": {"Sc": -0.01, "O": -0.12}}, "ground_state": {"method": "r²SCAN", "program": "dft", "energy_above_hull_meV_per_atom": 54, "magnetic_order": "none"}, "notes_on_the_results": {"notes": ["Relaxing moves Sc atoms by up to 1.1 Å, so the values are of a face that has rearranged, and may no longer end as it was cut.", "The cut breaks 17.5 Sc–In (3.06 to 3.08 Å), 17.5 Sc–Sc (3.06 to 3.28 Å) and 5.8 Sc–O (2.16 to 2.46 Å) bonds per nm², for the two new faces together.", "Another cut of this face gives 1.39 J/m², as the mean of its two sides.", "The remaining notes are on the crystal's structure and ground state.", "The ground state's bands, in r²SCAN, touch or overlap only slightly, and that functional can close a real gap."]}, "run_times": {"this_property": ["The learned potential PET-OMat, first guess at the structure, which DFT may not use (7 atoms): 9 s on 4 vCPUs (AMD EPYC).", "The learned potential PET-OMat, screening and relaxations of candidate slabs, 3 runs (at most 112 atoms): from 57 s (1 face) to 4.3 min (13 faces) on 16 vCPUs (AMD EPYC), summing to 6.3 min.", "r²SCAN relaxation in a fixed cell (14 atoms, 81 k-points, cell with vacuum, 5 steps): 38 s on 4 vCPUs (Intel Xeon Platinum 8488C).", "r²SCAN single point, 2 runs: 33 s (7 atoms, 1,521 k-points) and 46 s (14 atoms, 169 k-points, cell with vacuum) on 4 vCPUs (Intel Xeon).", "r²SCAN relaxation in a fixed cell, 4 runs (cell with vacuum): from 2.1 min (28 atoms, 45 k-points, 5 steps) to 3.0 min (56 atoms, 27 k-points, 6 steps) on 16 vCPUs (Intel Xeon), summing to 10 min.", "r²SCAN single point, 6 runs: from 40 s (14 atoms, 832 k-points) to 2.9 min (56 atoms, 52 k-points, cell with vacuum) on 16 vCPUs, summing to 10 min.", "r²SCAN single point, 2 runs (7 atoms): 2.9 min (1,456 k-points) and 3.1 min (1,560 k-points) on 4 vCPUs (Intel Xeon).", "Together these used 7.7 vCPU-hours.", "These runs were for 5 cuts of its faces together."]}}